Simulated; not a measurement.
{"formula": "SrFeAlO4", "space_group": "I-4", "property": "magnetic ground state among collinear orders", "method": {"name": "r²SCAN+U (U = 2.5 eV on Fe)", "program": "dft", "known_error": "On oxides and halides with a U in our tests, it told rightly whether a magnet has a net moment or is an antiferromagnet in 158 of 184, missed measured ordered moments by 0.3 μB on average, and gave an order to 10 of 11 that really have none. Its competing phases and elements may have used any of our builds. Put on one zero, their energies agreed within 0.13 meV per atom in nine of ten, but about one magnetic run in fifty ended in another state."}, "notes": ["The moments are spins alone, and a site's is that within a sphere whose radius is about 0.4 of its atom's shortest bond.", "In our tests on oxides, the gap in r²SCAN with a U missed measured ones by 0.5 eV on average, and was about as often too wide as too narrow."], "caution": "Some of these results are doubtful; see the notes after them.", "values": {"magnetic_order": "antiferromagnetic", "kind_of_order_is_decided_in_this_method": true, "net_moment_μB_per_formula_unit": 0.0, "site_moments_μB": {"Fe": [3.73, -3.73], "O": [0.15, -0.15]}, "list_of_orders": [{"order": "the ground state's order (spins opposed in half of the Fe–Fe pairs at 5.26 Å, all at 5.36 Å and none at 7.28 Å)", "energy_meV_per_magnetic_atom": -3.0}, {"order": "spins opposed in half of the Fe–Fe pairs at 5.26 Å, all at 5.36 Å and all at 7.28 Å", "energy_meV_per_magnetic_atom": -3.0}, {"order": "spins opposed in half of the Fe–Fe pairs at 5.26 Å, half at 5.36 Å and all at 7.28 Å", "energy_meV_per_magnetic_atom": -1.4}, {"order": "parallel spins", "energy_meV_per_magnetic_atom": 0}, {"order": "spins opposed in all of the Fe–Fe pairs at 5.26 Å, none at 5.36 Å and none at 7.28 Å", "energy_meV_per_magnetic_atom": 0.5}]}, "structure": {"cell": {"a": 5.365, "c": 7.281}, "sites": [["Sr", "2a", 0, 0, 0], ["Fe", "2c", 0, 0.5, 0.25], ["Al", "2b", 0, 0, 0.5], ["O", "8g", 0.152, 0.2333, 0.3708]], "relaxed_in": "r²SCAN+U (U = 2.5 eV on Fe)", "starting_structure": "a calculated one from the Alexandria database"}, "ground_state": {"method": "r²SCAN+U", "program": "dft", "energy_above_hull_meV_per_atom": 108}, "notes_on_the_results": {"notes": ["By their coarse meshes of k-points, the list's energies can be several meV off.", "Spins are opposed in half of the Fe–Fe pairs at 5.26 Å and in all at 5.36 Å. The spins form alternating (110) layers, 3.8 Å apart.", "This is the lowest state found from seven collinear starts. The list's distances and energies, per Fe, are from rougher runs with fewer k-points, on the structure relaxed from parallel spins. With the full k-points, and relaxed only where that promised a gain, this state lies 3.0 meV per Fe below parallel spins. Relaxing this order promised next to no gain, so its structure is the one to which the parallel start relaxed. The list leaves out further states, from +0.2 up."]}}